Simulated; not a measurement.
{"series": "A free film of polar orthorhombic (Pca2₁) Hf0.5Zr0.5O2 with (101) faces, 8 layers of cations thick, at its crystal's own lattice", "what_changes": "what cancels the polarisation's bound charge", "about": "These values are gathered from the members' own records, and the series may have further members that aren't given here. A pair of members is compared in the methods that have both. The methods disagree on it if two put it in opposite orders, each by more than any stated margin, and it's otherwise too close to tell if one is within that margin. Signs are counted likewise. A percentage is null where the mean size is within the margin. Agreement between methods doesn't show that they're right.", "quantities": [{"quantity": "the film's energy over the compound's usual crystal, in meV per cation", "methods_and_checks": [{"for": ["nothing"], "about": "Single points, in VASP unless another code is named, on r²SCAN+rVV10 structures that the learned potential PET-MAD searched, at 0 K with static nuclei. One-shot HSE06 is HSE06's energy and levels on r²SCAN+rVV10's orbitals, without self-consistency. r²SCAN+rVV10's bare surface energies, as means over Wulff shapes, against 17 measured on oxides, nearly all by calorimetry on powders: 28% off on average (our mark is 25%), and 7 are too large in size; the changes between them are 79% off (mark 50%), and 37 of 49 go the right way. This missed our marks. The measurements disagree too: monoclinic ZrO2 has 3.45 J/m² by its heat of solution (Radha et al., 2009), and 1.93 by that of adsorbing water (Drazin and Castro, 2015). r²SCAN+rVV10's shifts of the outer atoms, against 18 from diffraction on TiO2, Al2O3, MgO and ZnO: 64% off on average (our mark is 40%), and 12 are too large in size; 16 of 18 have the right sign. This missed our marks. A search with twice the effort, from another seed, found a lower form, by over 0.02 J/m², in 0 of 40 bare films that keep their phase. The largest gain was 0.00 J/m², or 0% of their mean surface energy. The records give the forms so found, but a film with no such start may have missed as much."}, {"for": ["1 × (O²⁻ added on the polarisation's positive face and O²⁻ taken off on its negative one)"], "about": "Single points, in VASP unless another code is named, on r²SCAN+rVV10 structures that the learned potential PET-MAD searched, at 0 K with static nuclei. One-shot HSE06 is HSE06's energy and levels on r²SCAN+rVV10's orbitals, without self-consistency. It hasn't been checked against measurements. A search with twice the effort, from another seed, found a lower form, by over 0.02 J/m², in 3 of 34 films with an ending or moved ions that keep their phase. The largest gain was 0.09 J/m², or 8% of their mean surface energy. The records give the forms so found, but a film with no such start may have missed as much."}], "members": [{"member": "nothing", "note": "A film that we count as having left this phase is 0.21 J/m² lower in r²SCAN+rVV10. Its faces have over 11 μC/cm² of uncancelled charge. Any faces with which it leaves its phase are passed over, so its faces needn't be those that it has at other thicknesses.", "r²SCAN+rVV10": 672.4, "r²SCAN": 614.8, "PBEsol": 581.2, "LDA": 633.6, "one-shot HSE06": 583.9, "HSE06": 582.1}, {"member": "1 × (O²⁻ added on the polarisation's positive face and O²⁻ taken off on its negative one)", "note": "A film that we count as having left this phase is 0.22 J/m² lower in r²SCAN+rVV10. Its faces have over 11 μC/cm² of uncancelled charge. Any faces with which it leaves its phase are passed over, so its faces needn't be those that it has at other thicknesses. The like films of HfO2 and ZrO2 take a lower and more distorted form, with which this one fails our marks. The bare film that its change counts from is only metastable, 0.21 J/m² over one that has left the phase, in r²SCAN+rVV10. So large a shift in its middle needn't mean that it's more polar, since like films of ours become centrosymmetric at about twice the crystal's, as two opposed polar halves with a wall between.", "r²SCAN+rVV10": 703.9, "r²SCAN": 652.8, "PBEsol": 611.7, "LDA": 668.8, "one-shot HSE06": 637.6, "HSE06": 636.9}], "agreement": {"margin": 3.0, "all methods": {"on_each_member's_sign": {"agree": 2, "disagree": 0}, "on_each_pair's_order": {"agree": 1, "disagree": 0}}, "r²SCAN against r²SCAN+rVV10": {"on_each_member's_sign": {"agree": 2, "disagree": 0}, "on_each_pair's_order": {"agree": 1, "disagree": 0}, "mean_difference": -54.4, "mean_absolute_difference_as_percent_of_the_mean_size": 7.9, "mean_absolute_difference_in_changes_between_members_as_percent_of_their_mean_size": 20.6}, "PBEsol against r²SCAN+rVV10": {"on_each_member's_sign": {"agree": 2, "disagree": 0}, "on_each_pair's_order": {"agree": 1, "disagree": 0}, "mean_difference": -91.7, "mean_absolute_difference_as_percent_of_the_mean_size": 13.3, "mean_absolute_difference_in_changes_between_members_as_percent_of_their_mean_size": 3.2}, "LDA against r²SCAN+rVV10": {"on_each_member's_sign": {"agree": 2, "disagree": 0}, "on_each_pair's_order": {"agree": 1, "disagree": 0}, "mean_difference": -36.9, "mean_absolute_difference_as_percent_of_the_mean_size": 5.4, "mean_absolute_difference_in_changes_between_members_as_percent_of_their_mean_size": 11.7}, "one-shot HSE06 against r²SCAN+rVV10": {"on_each_member's_sign": {"agree": 2, "disagree": 0}, "on_each_pair's_order": {"agree": 1, "disagree": 0}, "mean_difference": -77.4, "mean_absolute_difference_as_percent_of_the_mean_size": 11.2, "mean_absolute_difference_in_changes_between_members_as_percent_of_their_mean_size": 70.5}, "HSE06 against r²SCAN+rVV10": {"on_each_member's_sign": {"agree": 2, "disagree": 0}, "on_each_pair's_order": {"agree": 1, "disagree": 0}, "mean_difference": -78.6, "mean_absolute_difference_as_percent_of_the_mean_size": 11.4, "mean_absolute_difference_in_changes_between_members_as_percent_of_their_mean_size": 74.0}}}, {"quantity": "the film's gap, in eV", "methods_and_checks": [{"for": ["nothing"], "about": "Single points, in VASP unless another code is named, on r²SCAN+rVV10 structures that the learned potential PET-MAD searched, at 0 K with static nuclei. One-shot HSE06 is HSE06's energy and levels on r²SCAN+rVV10's orbitals, without self-consistency. The crystals' ionisation energies in HSE06, one-shot or self-consistent, against 9 from photoemission on oxides and GaN: 7% off on average (our mark is 10%), and 3 are too large in size; the changes between them are 71% off (mark 50%), and 24 of 27 go the right way. This missed our marks. A search with twice the effort, from another seed, found a lower form, by over 0.02 J/m², in 0 of 40 bare films that keep their phase. The largest gain was 0.00 J/m², or 0% of their mean surface energy. The records give the forms so found, but a film with no such start may have missed as much. One-shot gaps are wider than self-consistent ones by 10% in TiO2, 32% in CeO2, and within 5% of them in our other compounds that had both."}, {"for": ["1 × (Cl⁻ added on the polarisation's positive face and H⁺ added on its negative one)", "1 × (F⁻ added on the polarisation's positive face and H⁺ added on its negative one)", "1 × (NH2⁻ added on the polarisation's positive face and H⁺ added on its negative one)", "1 × (O replaced by N on the polarisation's positive face and H⁺ added on its negative one)", "1 × (OH⁻ added on the polarisation's positive face and H⁺ added on its negative one)", "2 × (OH⁻ added on the polarisation's positive face and H⁺ added on its negative one)"], "about": "Single points, in VASP unless another code is named, on r²SCAN+rVV10 structures that the learned potential PET-MAD searched, at 0 K with static nuclei. One-shot HSE06 is HSE06's energy and levels on r²SCAN+rVV10's orbitals, without self-consistency. The crystals' ionisation energies in HSE06, one-shot or self-consistent, against 9 from photoemission on oxides and GaN: 7% off on average (our mark is 10%), and 3 are too large in size; the changes between them are 71% off (mark 50%), and 24 of 27 go the right way. This missed our marks. A search with twice the effort, from another seed, found a lower form, by over 0.02 J/m², in 3 of 34 films with an ending or moved ions that keep their phase. The largest gain was 0.09 J/m², or 8% of their mean surface energy. The records give the forms so found, but a film with no such start may have missed as much. With hydrogen on the faces, the levels depend on which of several nearly tied arrangements is lowest. In 33 of our first 94 watered films with several forms, those within 0.1 eV of each other differed by over 0.5 eV in the vacuum's step, and by up to 1.9 eV, or 30% of an ionisation energy. One-shot gaps are wider than self-consistent ones by 10% in TiO2, 32% in CeO2, and within 5% of them in our other compounds that had both."}, {"for": ["1 × (F⁻ added on the polarisation's positive face and O replaced by F on its negative one)", "1 × (O replaced by N on the polarisation's positive face and O replaced by F on its negative one)", "1 × (O²⁻ added on the polarisation's positive face and O²⁻ taken off on its negative one)", "2 × (F⁻ added on the polarisation's positive face and O replaced by F on its negative one)"], "about": "Single points, in VASP unless another code is named, on r²SCAN+rVV10 structures that the learned potential PET-MAD searched, at 0 K with static nuclei. One-shot HSE06 is HSE06's energy and levels on r²SCAN+rVV10's orbitals, without self-consistency. The crystals' ionisation energies in HSE06, one-shot or self-consistent, against 9 from photoemission on oxides and GaN: 7% off on average (our mark is 10%), and 3 are too large in size; the changes between them are 71% off (mark 50%), and 24 of 27 go the right way. This missed our marks. A search with twice the effort, from another seed, found a lower form, by over 0.02 J/m², in 3 of 34 films with an ending or moved ions that keep their phase. The largest gain was 0.09 J/m², or 8% of their mean surface energy. The records give the forms so found, but a film with no such start may have missed as much. One-shot gaps are wider than self-consistent ones by 10% in TiO2, 32% in CeO2, and within 5% of them in our other compounds that had both."}], "members": [{"member": "nothing", "note": "A film that we count as having left this phase is 0.21 J/m² lower in r²SCAN+rVV10. Its faces have over 11 μC/cm² of uncancelled charge. Any faces with which it leaves its phase are passed over, so its faces needn't be those that it has at other thicknesses.", "r²SCAN+rVV10": 2.74, "one-shot HSE06": 3.89, "HSE06": 3.61}, {"member": "1 × (Cl⁻ added on the polarisation's positive face and H⁺ added on its negative one)", "note": "The bare film that its change counts from is only metastable, 0.21 J/m² over one that has left the phase, in r²SCAN+rVV10.", "r²SCAN+rVV10": 4.21, "one-shot HSE06": 5.35, "HSE06": 5.15}, {"member": "1 × (F⁻ added on the polarisation's positive face and H⁺ added on its negative one)", "note": "The bare film that its change counts from is only metastable, 0.21 J/m² over one that has left the phase, in r²SCAN+rVV10.", "r²SCAN+rVV10": 4.35, "one-shot HSE06": 5.49, "HSE06": 5.3}, {"member": "1 × (F⁻ added on the polarisation's positive face and O replaced by F on its negative one)", "note": "The bare film that its change counts from is only metastable, 0.21 J/m² over one that has left the phase, in r²SCAN+rVV10.", "r²SCAN+rVV10": 4.17, "one-shot HSE06": 5.35, "HSE06": 5.19}, {"member": "1 × (NH2⁻ added on the polarisation's positive face and H⁺ added on its negative one)", "note": "The bare film that its change counts from is only metastable, 0.21 J/m² over one that has left the phase, in r²SCAN+rVV10.", "r²SCAN+rVV10": 4.06, "one-shot HSE06": 5.15, "HSE06": 4.96}, {"member": "1 × (O replaced by N on the polarisation's positive face and H⁺ added on its negative one)", "note": "The bare film that its change counts from is only metastable, 0.21 J/m² over one that has left the phase, in r²SCAN+rVV10.", "r²SCAN+rVV10": 3.92, "one-shot HSE06": 5.0, "HSE06": 4.79}, {"member": "1 × (O replaced by N on the polarisation's positive face and O replaced by F on its negative one)", "note": "The bare film that its change counts from is only metastable, 0.21 J/m² over one that has left the phase, in r²SCAN+rVV10.", "r²SCAN+rVV10": 3.76, "one-shot HSE06": 4.89, "HSE06": 4.71}, {"member": "1 × (OH⁻ added on the polarisation's positive face and H⁺ added on its negative one)", "note": "The bare film that its change counts from is only metastable, 0.21 J/m² over one that has left the phase, in r²SCAN+rVV10.", "r²SCAN+rVV10": 4.38, "one-shot HSE06": 5.53, "HSE06": 5.34}, {"member": "1 × (O²⁻ added on the polarisation's positive face and O²⁻ taken off on its negative one)", "note": "A film that we count as having left this phase is 0.22 J/m² lower in r²SCAN+rVV10. Its faces have over 11 μC/cm² of uncancelled charge. Any faces with which it leaves its phase are passed over, so its faces needn't be those that it has at other thicknesses. The like films of HfO2 and ZrO2 take a lower and more distorted form, with which this one fails our marks. The bare film that its change counts from is only metastable, 0.21 J/m² over one that has left the phase, in r²SCAN+rVV10. So large a shift in its middle needn't mean that it's more polar, since like films of ours become centrosymmetric at about twice the crystal's, as two opposed polar halves with a wall between.", "r²SCAN+rVV10": 2.81, "one-shot HSE06": 3.82, "HSE06": 3.48}, {"member": "2 × (F⁻ added on the polarisation's positive face and O replaced by F on its negative one)", "note": "A film that we count as having left this phase is 0.09 J/m² lower in r²SCAN+rVV10. Its faces have over 11 μC/cm² of uncancelled charge. The bare film that its change counts from is only metastable, 0.21 J/m² over one that has left the phase, in r²SCAN+rVV10. It seems to have split into two opposed polar domains, so no shift is given.", "r²SCAN+rVV10": 3.77, "one-shot HSE06": 4.92, "HSE06": 4.76}, {"member": "2 × (OH⁻ added on the polarisation's positive face and H⁺ added on its negative one)", "note": "A film that we count as having left this phase is 0.15 J/m² lower in r²SCAN+rVV10. Its faces have over 11 μC/cm² of uncancelled charge. Any faces with which it leaves its phase are passed over, so its faces needn't be those that it has at other thicknesses. The bare film that its change counts from is only metastable, 0.21 J/m² over one that has left the phase, in r²SCAN+rVV10. It seems to have split into two opposed polar domains, so no shift is given.", "r²SCAN+rVV10": 3.74, "one-shot HSE06": 4.75}], "agreement": {"margin": 0.05, "all methods": {"on_each_member's_sign": {"agree": 11, "disagree": 0}, "on_each_pair's_order": {"agree": 48, "disagree": 1, "too_close_to_tell": 6}}, "one-shot HSE06 against r²SCAN+rVV10": {"on_each_member's_sign": {"agree": 11, "disagree": 0}, "on_each_pair's_order": {"agree": 49, "disagree": 1, "too_close_to_tell": 5}, "mean_difference": 1.11, "mean_absolute_difference_as_percent_of_the_mean_size": 29.2, "mean_absolute_difference_in_changes_between_members_as_percent_of_their_mean_size": 10.4}, "HSE06 against r²SCAN+rVV10": {"on_each_member's_sign": {"agree": 10, "disagree": 0}, "on_each_pair's_order": {"agree": 40, "disagree": 1, "too_close_to_tell": 4}, "mean_difference": 0.912, "mean_absolute_difference_as_percent_of_the_mean_size": 23.9, "mean_absolute_difference_in_changes_between_members_as_percent_of_their_mean_size": 15.8}}}, {"quantity": "the crystal's ionisation energy through the film's faces, as their mean, in eV", "methods_and_checks": [{"for": ["nothing"], "about": "Single points, in VASP unless another code is named, on r²SCAN+rVV10 structures that the learned potential PET-MAD searched, at 0 K with static nuclei. One-shot HSE06 is HSE06's energy and levels on r²SCAN+rVV10's orbitals, without self-consistency. The crystals' ionisation energies in HSE06, one-shot or self-consistent, against 9 from photoemission on oxides and GaN: 7% off on average (our mark is 10%), and 3 are too large in size; the changes between them are 71% off (mark 50%), and 24 of 27 go the right way. This missed our marks. A search with twice the effort, from another seed, found a lower form, by over 0.02 J/m², in 0 of 40 bare films that keep their phase. The largest gain was 0.00 J/m², or 0% of their mean surface energy. The records give the forms so found, but a film with no such start may have missed as much. One-shot gaps are wider than self-consistent ones by 10% in TiO2, 32% in CeO2, and within 5% of them in our other compounds that had both."}, {"for": ["1 × (Cl⁻ added on the polarisation's positive face and H⁺ added on its negative one)", "1 × (F⁻ added on the polarisation's positive face and H⁺ added on its negative one)", "1 × (NH2⁻ added on the polarisation's positive face and H⁺ added on its negative one)", "1 × (O replaced by N on the polarisation's positive face and H⁺ added on its negative one)", "1 × (OH⁻ added on the polarisation's positive face and H⁺ added on its negative one)", "2 × (OH⁻ added on the polarisation's positive face and H⁺ added on its negative one)"], "about": "Single points, in VASP unless another code is named, on r²SCAN+rVV10 structures that the learned potential PET-MAD searched, at 0 K with static nuclei. One-shot HSE06 is HSE06's energy and levels on r²SCAN+rVV10's orbitals, without self-consistency. The crystals' ionisation energies in HSE06, one-shot or self-consistent, against 9 from photoemission on oxides and GaN: 7% off on average (our mark is 10%), and 3 are too large in size; the changes between them are 71% off (mark 50%), and 24 of 27 go the right way. This missed our marks. A search with twice the effort, from another seed, found a lower form, by over 0.02 J/m², in 3 of 34 films with an ending or moved ions that keep their phase. The largest gain was 0.09 J/m², or 8% of their mean surface energy. The records give the forms so found, but a film with no such start may have missed as much. With hydrogen on the faces, the levels depend on which of several nearly tied arrangements is lowest. In 33 of our first 94 watered films with several forms, those within 0.1 eV of each other differed by over 0.5 eV in the vacuum's step, and by up to 1.9 eV, or 30% of an ionisation energy. One-shot gaps are wider than self-consistent ones by 10% in TiO2, 32% in CeO2, and within 5% of them in our other compounds that had both."}, {"for": ["1 × (F⁻ added on the polarisation's positive face and O replaced by F on its negative one)", "1 × (O replaced by N on the polarisation's positive face and O replaced by F on its negative one)", "1 × (O²⁻ added on the polarisation's positive face and O²⁻ taken off on its negative one)", "2 × (F⁻ added on the polarisation's positive face and O replaced by F on its negative one)"], "about": "Single points, in VASP unless another code is named, on r²SCAN+rVV10 structures that the learned potential PET-MAD searched, at 0 K with static nuclei. One-shot HSE06 is HSE06's energy and levels on r²SCAN+rVV10's orbitals, without self-consistency. The crystals' ionisation energies in HSE06, one-shot or self-consistent, against 9 from photoemission on oxides and GaN: 7% off on average (our mark is 10%), and 3 are too large in size; the changes between them are 71% off (mark 50%), and 24 of 27 go the right way. This missed our marks. A search with twice the effort, from another seed, found a lower form, by over 0.02 J/m², in 3 of 34 films with an ending or moved ions that keep their phase. The largest gain was 0.09 J/m², or 8% of their mean surface energy. The records give the forms so found, but a film with no such start may have missed as much. One-shot gaps are wider than self-consistent ones by 10% in TiO2, 32% in CeO2, and within 5% of them in our other compounds that had both."}], "members": [{"member": "nothing", "note": "A film that we count as having left this phase is 0.21 J/m² lower in r²SCAN+rVV10. Its faces have over 11 μC/cm² of uncancelled charge. Any faces with which it leaves its phase are passed over, so its faces needn't be those that it has at other thicknesses."}, {"member": "1 × (Cl⁻ added on the polarisation's positive face and H⁺ added on its negative one)", "note": "The bare film that its change counts from is only metastable, 0.21 J/m² over one that has left the phase, in r²SCAN+rVV10.", "r²SCAN+rVV10": 6.77, "one-shot HSE06": 7.51, "HSE06": 7.45}, {"member": "1 × (F⁻ added on the polarisation's positive face and H⁺ added on its negative one)", "note": "The bare film that its change counts from is only metastable, 0.21 J/m² over one that has left the phase, in r²SCAN+rVV10.", "r²SCAN+rVV10": 6.57, "one-shot HSE06": 7.31, "HSE06": 7.25}, {"member": "1 × (F⁻ added on the polarisation's positive face and O replaced by F on its negative one)", "note": "The bare film that its change counts from is only metastable, 0.21 J/m² over one that has left the phase, in r²SCAN+rVV10.", "r²SCAN+rVV10": 7.28, "one-shot HSE06": 8.03, "HSE06": 8.0}, {"member": "1 × (NH2⁻ added on the polarisation's positive face and H⁺ added on its negative one)", "note": "The bare film that its change counts from is only metastable, 0.21 J/m² over one that has left the phase, in r²SCAN+rVV10.", "r²SCAN+rVV10": 6.31, "one-shot HSE06": 7.05, "HSE06": 6.98}, {"member": "1 × (O replaced by N on the polarisation's positive face and H⁺ added on its negative one)", "note": "The bare film that its change counts from is only metastable, 0.21 J/m² over one that has left the phase, in r²SCAN+rVV10.", "r²SCAN+rVV10": 6.41, "one-shot HSE06": 7.16, "HSE06": 7.08}, {"member": "1 × (O replaced by N on the polarisation's positive face and O replaced by F on its negative one)", "note": "The bare film that its change counts from is only metastable, 0.21 J/m² over one that has left the phase, in r²SCAN+rVV10.", "r²SCAN+rVV10": 7.12, "one-shot HSE06": 7.87, "HSE06": 7.83}, {"member": "1 × (OH⁻ added on the polarisation's positive face and H⁺ added on its negative one)", "note": "The bare film that its change counts from is only metastable, 0.21 J/m² over one that has left the phase, in r²SCAN+rVV10.", "r²SCAN+rVV10": 6.21, "one-shot HSE06": 6.96, "HSE06": 6.88}, {"member": "1 × (O²⁻ added on the polarisation's positive face and O²⁻ taken off on its negative one)", "note": "A film that we count as having left this phase is 0.22 J/m² lower in r²SCAN+rVV10. Its faces have over 11 μC/cm² of uncancelled charge. Any faces with which it leaves its phase are passed over, so its faces needn't be those that it has at other thicknesses. The like films of HfO2 and ZrO2 take a lower and more distorted form, with which this one fails our marks. The bare film that its change counts from is only metastable, 0.21 J/m² over one that has left the phase, in r²SCAN+rVV10. So large a shift in its middle needn't mean that it's more polar, since like films of ours become centrosymmetric at about twice the crystal's, as two opposed polar halves with a wall between."}, {"member": "2 × (F⁻ added on the polarisation's positive face and O replaced by F on its negative one)", "note": "A film that we count as having left this phase is 0.09 J/m² lower in r²SCAN+rVV10. Its faces have over 11 μC/cm² of uncancelled charge. The bare film that its change counts from is only metastable, 0.21 J/m² over one that has left the phase, in r²SCAN+rVV10. It seems to have split into two opposed polar domains, so no shift is given."}, {"member": "2 × (OH⁻ added on the polarisation's positive face and H⁺ added on its negative one)", "note": "A film that we count as having left this phase is 0.15 J/m² lower in r²SCAN+rVV10. Its faces have over 11 μC/cm² of uncancelled charge. Any faces with which it leaves its phase are passed over, so its faces needn't be those that it has at other thicknesses. The bare film that its change counts from is only metastable, 0.21 J/m² over one that has left the phase, in r²SCAN+rVV10. It seems to have split into two opposed polar domains, so no shift is given."}], "agreement": {"margin": 0.05, "all methods": {"on_each_member's_sign": {"agree": 7, "disagree": 0}, "on_each_pair's_order": {"agree": 21, "disagree": 0}}, "one-shot HSE06 against r²SCAN+rVV10": {"on_each_member's_sign": {"agree": 7, "disagree": 0}, "on_each_pair's_order": {"agree": 21, "disagree": 0}, "mean_difference": 0.746, "mean_absolute_difference_as_percent_of_the_mean_size": 11.2, "mean_absolute_difference_in_changes_between_members_as_percent_of_their_mean_size": 1.2}, "HSE06 against r²SCAN+rVV10": {"on_each_member's_sign": {"agree": 7, "disagree": 0}, "on_each_pair's_order": {"agree": 21, "disagree": 0}, "mean_difference": 0.686, "mean_absolute_difference_as_percent_of_the_mean_size": 10.3, "mean_absolute_difference_in_changes_between_members_as_percent_of_their_mean_size": 4.6}}}, {"quantity": "the mean surface stress, in N/m", "methods_and_checks": [{"for": ["nothing"], "about": "Single points, in VASP unless another code is named, on r²SCAN+rVV10 structures that the learned potential PET-MAD searched, at 0 K with static nuclei. One-shot HSE06 is HSE06's energy and levels on r²SCAN+rVV10's orbitals, without self-consistency. It hasn't been checked against measurements. A search with twice the effort, from another seed, found a lower form, by over 0.02 J/m², in 0 of 40 bare films that keep their phase. The largest gain was 0.00 J/m², or 0% of their mean surface energy. The records give the forms so found, but a film with no such start may have missed as much."}, {"for": ["1 × (Cl⁻ added on the polarisation's positive face and H⁺ added on its negative one)", "1 × (F⁻ added on the polarisation's positive face and H⁺ added on its negative one)", "1 × (F⁻ added on the polarisation's positive face and O replaced by F on its negative one)", "1 × (NH2⁻ added on the polarisation's positive face and H⁺ added on its negative one)", "1 × (O replaced by N on the polarisation's positive face and H⁺ added on its negative one)", "1 × (O replaced by N on the polarisation's positive face and O replaced by F on its negative one)", "1 × (OH⁻ added on the polarisation's positive face and H⁺ added on its negative one)", "1 × (O²⁻ added on the polarisation's positive face and O²⁻ taken off on its negative one)", "2 × (F⁻ added on the polarisation's positive face and O replaced by F on its negative one)", "2 × (OH⁻ added on the polarisation's positive face and H⁺ added on its negative one)"], "about": "Single points, in VASP unless another code is named, on r²SCAN+rVV10 structures that the learned potential PET-MAD searched, at 0 K with static nuclei. One-shot HSE06 is HSE06's energy and levels on r²SCAN+rVV10's orbitals, without self-consistency. It hasn't been checked against measurements. A search with twice the effort, from another seed, found a lower form, by over 0.02 J/m², in 3 of 34 films with an ending or moved ions that keep their phase. The largest gain was 0.09 J/m², or 8% of their mean surface energy. The records give the forms so found, but a film with no such start may have missed as much."}], "members": [{"member": "nothing", "note": "A film that we count as having left this phase is 0.21 J/m² lower in r²SCAN+rVV10. Its faces have over 11 μC/cm² of uncancelled charge. Any faces with which it leaves its phase are passed over, so its faces needn't be those that it has at other thicknesses."}, {"member": "1 × (Cl⁻ added on the polarisation's positive face and H⁺ added on its negative one)", "note": "The bare film that its change counts from is only metastable, 0.21 J/m² over one that has left the phase, in r²SCAN+rVV10.", "r²SCAN+rVV10": 1.99}, {"member": "1 × (F⁻ added on the polarisation's positive face and H⁺ added on its negative one)", "note": "The bare film that its change counts from is only metastable, 0.21 J/m² over one that has left the phase, in r²SCAN+rVV10.", "r²SCAN+rVV10": 3.19}, {"member": "1 × (F⁻ added on the polarisation's positive face and O replaced by F on its negative one)", "note": "The bare film that its change counts from is only metastable, 0.21 J/m² over one that has left the phase, in r²SCAN+rVV10.", "r²SCAN+rVV10": 2.79}, {"member": "1 × (NH2⁻ added on the polarisation's positive face and H⁺ added on its negative one)", "note": "The bare film that its change counts from is only metastable, 0.21 J/m² over one that has left the phase, in r²SCAN+rVV10.", "r²SCAN+rVV10": 2.55}, {"member": "1 × (O replaced by N on the polarisation's positive face and H⁺ added on its negative one)", "note": "The bare film that its change counts from is only metastable, 0.21 J/m² over one that has left the phase, in r²SCAN+rVV10.", "r²SCAN+rVV10": 1.88}, {"member": "1 × (O replaced by N on the polarisation's positive face and O replaced by F on its negative one)", "note": "The bare film that its change counts from is only metastable, 0.21 J/m² over one that has left the phase, in r²SCAN+rVV10.", "r²SCAN+rVV10": 1.46}, {"member": "1 × (OH⁻ added on the polarisation's positive face and H⁺ added on its negative one)", "note": "The bare film that its change counts from is only metastable, 0.21 J/m² over one that has left the phase, in r²SCAN+rVV10.", "r²SCAN+rVV10": 3.11}, {"member": "1 × (O²⁻ added on the polarisation's positive face and O²⁻ taken off on its negative one)", "note": "A film that we count as having left this phase is 0.22 J/m² lower in r²SCAN+rVV10. Its faces have over 11 μC/cm² of uncancelled charge. Any faces with which it leaves its phase are passed over, so its faces needn't be those that it has at other thicknesses. The like films of HfO2 and ZrO2 take a lower and more distorted form, with which this one fails our marks. The bare film that its change counts from is only metastable, 0.21 J/m² over one that has left the phase, in r²SCAN+rVV10. So large a shift in its middle needn't mean that it's more polar, since like films of ours become centrosymmetric at about twice the crystal's, as two opposed polar halves with a wall between."}, {"member": "2 × (F⁻ added on the polarisation's positive face and O replaced by F on its negative one)", "note": "A film that we count as having left this phase is 0.09 J/m² lower in r²SCAN+rVV10. Its faces have over 11 μC/cm² of uncancelled charge. The bare film that its change counts from is only metastable, 0.21 J/m² over one that has left the phase, in r²SCAN+rVV10. It seems to have split into two opposed polar domains, so no shift is given."}, {"member": "2 × (OH⁻ added on the polarisation's positive face and H⁺ added on its negative one)", "note": "A film that we count as having left this phase is 0.15 J/m² lower in r²SCAN+rVV10. Its faces have over 11 μC/cm² of uncancelled charge. Any faces with which it leaves its phase are passed over, so its faces needn't be those that it has at other thicknesses. The bare film that its change counts from is only metastable, 0.21 J/m² over one that has left the phase, in r²SCAN+rVV10. It seems to have split into two opposed polar domains, so no shift is given."}]}, {"quantity": "the vacuum's level beside the polarisation's negative face, over that beside its positive one, in eV", "methods_and_checks": [{"for": ["nothing"], "about": "Single points, in VASP unless another code is named, on r²SCAN+rVV10 structures that the learned potential PET-MAD searched, at 0 K with static nuclei. One-shot HSE06 is HSE06's energy and levels on r²SCAN+rVV10's orbitals, without self-consistency. It hasn't been checked against measurements. A search with twice the effort, from another seed, found a lower form, by over 0.02 J/m², in 0 of 40 bare films that keep their phase. The largest gain was 0.00 J/m², or 0% of their mean surface energy. The records give the forms so found, but a film with no such start may have missed as much."}, {"for": ["1 × (Cl⁻ added on the polarisation's positive face and H⁺ added on its negative one)", "1 × (F⁻ added on the polarisation's positive face and H⁺ added on its negative one)", "1 × (NH2⁻ added on the polarisation's positive face and H⁺ added on its negative one)", "1 × (O replaced by N on the polarisation's positive face and H⁺ added on its negative one)", "1 × (OH⁻ added on the polarisation's positive face and H⁺ added on its negative one)", "2 × (OH⁻ added on the polarisation's positive face and H⁺ added on its negative one)"], "about": "Single points, in VASP unless another code is named, on r²SCAN+rVV10 structures that the learned potential PET-MAD searched, at 0 K with static nuclei. One-shot HSE06 is HSE06's energy and levels on r²SCAN+rVV10's orbitals, without self-consistency. It hasn't been checked against measurements. A search with twice the effort, from another seed, found a lower form, by over 0.02 J/m², in 3 of 34 films with an ending or moved ions that keep their phase. The largest gain was 0.09 J/m², or 8% of their mean surface energy. The records give the forms so found, but a film with no such start may have missed as much. With hydrogen on the faces, the levels depend on which of several nearly tied arrangements is lowest. In 33 of our first 94 watered films with several forms, those within 0.1 eV of each other differed by over 0.5 eV in the vacuum's step, and by up to 1.9 eV, or 30% of an ionisation energy."}, {"for": ["1 × (F⁻ added on the polarisation's positive face and O replaced by F on its negative one)", "1 × (O replaced by N on the polarisation's positive face and O replaced by F on its negative one)", "1 × (O²⁻ added on the polarisation's positive face and O²⁻ taken off on its negative one)", "2 × (F⁻ added on the polarisation's positive face and O replaced by F on its negative one)"], "about": "Single points, in VASP unless another code is named, on r²SCAN+rVV10 structures that the learned potential PET-MAD searched, at 0 K with static nuclei. One-shot HSE06 is HSE06's energy and levels on r²SCAN+rVV10's orbitals, without self-consistency. It hasn't been checked against measurements. A search with twice the effort, from another seed, found a lower form, by over 0.02 J/m², in 3 of 34 films with an ending or moved ions that keep their phase. The largest gain was 0.09 J/m², or 8% of their mean surface energy. The records give the forms so found, but a film with no such start may have missed as much."}], "members": [{"member": "nothing", "note": "A film that we count as having left this phase is 0.21 J/m² lower in r²SCAN+rVV10. Its faces have over 11 μC/cm² of uncancelled charge. Any faces with which it leaves its phase are passed over, so its faces needn't be those that it has at other thicknesses.", "r²SCAN+rVV10": 2.12, "r²SCAN": 2.13, "PBEsol": 1.96, "LDA": 1.95}, {"member": "1 × (Cl⁻ added on the polarisation's positive face and H⁺ added on its negative one)", "note": "The bare film that its change counts from is only metastable, 0.21 J/m² over one that has left the phase, in r²SCAN+rVV10.", "r²SCAN+rVV10": -1.34, "r²SCAN": -1.36, "PBEsol": -1.27, "LDA": -1.21}, {"member": "1 × (F⁻ added on the polarisation's positive face and H⁺ added on its negative one)", "note": "The bare film that its change counts from is only metastable, 0.21 J/m² over one that has left the phase, in r²SCAN+rVV10.", "r²SCAN+rVV10": -0.84, "r²SCAN": -0.85, "PBEsol": -0.79, "LDA": -0.78}, {"member": "1 × (F⁻ added on the polarisation's positive face and O replaced by F on its negative one)", "note": "The bare film that its change counts from is only metastable, 0.21 J/m² over one that has left the phase, in r²SCAN+rVV10.", "r²SCAN+rVV10": 0.51, "r²SCAN": 0.51, "PBEsol": 0.5, "LDA": 0.49}, {"member": "1 × (NH2⁻ added on the polarisation's positive face and H⁺ added on its negative one)", "note": "The bare film that its change counts from is only metastable, 0.21 J/m² over one that has left the phase, in r²SCAN+rVV10.", "r²SCAN+rVV10": -0.42, "r²SCAN": -0.42, "PBEsol": -0.35, "LDA": -0.31}, {"member": "1 × (O replaced by N on the polarisation's positive face and H⁺ added on its negative one)", "note": "The bare film that its change counts from is only metastable, 0.21 J/m² over one that has left the phase, in r²SCAN+rVV10.", "r²SCAN+rVV10": -0.75, "r²SCAN": -0.76, "PBEsol": -0.7, "LDA": -0.69}, {"member": "1 × (O replaced by N on the polarisation's positive face and O replaced by F on its negative one)", "note": "The bare film that its change counts from is only metastable, 0.21 J/m² over one that has left the phase, in r²SCAN+rVV10.", "r²SCAN+rVV10": 0.63, "r²SCAN": 0.63, "PBEsol": 0.62, "LDA": 0.61}, {"member": "1 × (OH⁻ added on the polarisation's positive face and H⁺ added on its negative one)", "note": "The bare film that its change counts from is only metastable, 0.21 J/m² over one that has left the phase, in r²SCAN+rVV10.", "r²SCAN+rVV10": -0.14, "r²SCAN": -0.15, "PBEsol": -0.11, "LDA": -0.07}, {"member": "1 × (O²⁻ added on the polarisation's positive face and O²⁻ taken off on its negative one)", "note": "A film that we count as having left this phase is 0.22 J/m² lower in r²SCAN+rVV10. Its faces have over 11 μC/cm² of uncancelled charge. Any faces with which it leaves its phase are passed over, so its faces needn't be those that it has at other thicknesses. The like films of HfO2 and ZrO2 take a lower and more distorted form, with which this one fails our marks. The bare film that its change counts from is only metastable, 0.21 J/m² over one that has left the phase, in r²SCAN+rVV10. So large a shift in its middle needn't mean that it's more polar, since like films of ours become centrosymmetric at about twice the crystal's, as two opposed polar halves with a wall between.", "r²SCAN+rVV10": -2.43, "r²SCAN": -2.44, "PBEsol": -2.22, "LDA": -2.21}, {"member": "2 × (F⁻ added on the polarisation's positive face and O replaced by F on its negative one)", "note": "A film that we count as having left this phase is 0.09 J/m² lower in r²SCAN+rVV10. Its faces have over 11 μC/cm² of uncancelled charge. The bare film that its change counts from is only metastable, 0.21 J/m² over one that has left the phase, in r²SCAN+rVV10. It seems to have split into two opposed polar domains, so no shift is given.", "r²SCAN+rVV10": 1.15, "r²SCAN": 1.15, "PBEsol": 1.08, "LDA": 1.07}, {"member": "2 × (OH⁻ added on the polarisation's positive face and H⁺ added on its negative one)", "note": "A film that we count as having left this phase is 0.15 J/m² lower in r²SCAN+rVV10. Its faces have over 11 μC/cm² of uncancelled charge. Any faces with which it leaves its phase are passed over, so its faces needn't be those that it has at other thicknesses. The bare film that its change counts from is only metastable, 0.21 J/m² over one that has left the phase, in r²SCAN+rVV10. It seems to have split into two opposed polar domains, so no shift is given.", "r²SCAN+rVV10": -0.56, "r²SCAN": -0.58, "PBEsol": -0.43, "LDA": -0.36}], "agreement": {"margin": 0.05, "all methods": {"on_each_member's_sign": {"agree": 11, "disagree": 0}, "on_each_pair's_order": {"agree": 54, "disagree": 0, "too_close_to_tell": 1}}, "r²SCAN against r²SCAN+rVV10": {"on_each_member's_sign": {"agree": 11, "disagree": 0}, "on_each_pair's_order": {"agree": 55, "disagree": 0}, "mean_difference": -0.00636, "mean_absolute_difference_as_percent_of_the_mean_size": 0.8, "mean_absolute_difference_in_changes_between_members_as_percent_of_their_mean_size": 0.7}, "PBEsol against r²SCAN+rVV10": {"on_each_member's_sign": {"agree": 11, "disagree": 0}, "on_each_pair's_order": {"agree": 55, "disagree": 0}, "mean_difference": 0.0327, "mean_absolute_difference_as_percent_of_the_mean_size": 7.9, "mean_absolute_difference_in_changes_between_members_as_percent_of_their_mean_size": 7.7}, "LDA against r²SCAN+rVV10": {"on_each_member's_sign": {"agree": 11, "disagree": 0}, "on_each_pair's_order": {"agree": 54, "disagree": 0, "too_close_to_tell": 1}, "mean_difference": 0.0509, "mean_absolute_difference_as_percent_of_the_mean_size": 10.5, "mean_absolute_difference_in_changes_between_members_as_percent_of_their_mean_size": 9.5}}}, {"quantity": "the polar shift in the film's middle, as a percentage of the crystal's", "methods_and_checks": [{"for": ["nothing"], "about": "Single points, in VASP unless another code is named, on r²SCAN+rVV10 structures that the learned potential PET-MAD searched, at 0 K with static nuclei. One-shot HSE06 is HSE06's energy and levels on r²SCAN+rVV10's orbitals, without self-consistency. It hasn't been checked against measurements. A search with twice the effort, from another seed, found a lower form, by over 0.02 J/m², in 0 of 40 bare films that keep their phase. The largest gain was 0.00 J/m², or 0% of their mean surface energy. The records give the forms so found, but a film with no such start may have missed as much."}, {"for": ["1 × (Cl⁻ added on the polarisation's positive face and H⁺ added on its negative one)", "1 × (F⁻ added on the polarisation's positive face and H⁺ added on its negative one)", "1 × (NH2⁻ added on the polarisation's positive face and H⁺ added on its negative one)", "1 × (O replaced by N on the polarisation's positive face and H⁺ added on its negative one)", "1 × (OH⁻ added on the polarisation's positive face and H⁺ added on its negative one)", "2 × (OH⁻ added on the polarisation's positive face and H⁺ added on its negative one)"], "about": "Single points, in VASP unless another code is named, on r²SCAN+rVV10 structures that the learned potential PET-MAD searched, at 0 K with static nuclei. One-shot HSE06 is HSE06's energy and levels on r²SCAN+rVV10's orbitals, without self-consistency. It hasn't been checked against measurements. A search with twice the effort, from another seed, found a lower form, by over 0.02 J/m², in 3 of 34 films with an ending or moved ions that keep their phase. The largest gain was 0.09 J/m², or 8% of their mean surface energy. The records give the forms so found, but a film with no such start may have missed as much. With hydrogen on the faces, the levels depend on which of several nearly tied arrangements is lowest. In 33 of our first 94 watered films with several forms, those within 0.1 eV of each other differed by over 0.5 eV in the vacuum's step, and by up to 1.9 eV, or 30% of an ionisation energy."}, {"for": ["1 × (F⁻ added on the polarisation's positive face and O replaced by F on its negative one)", "1 × (O replaced by N on the polarisation's positive face and O replaced by F on its negative one)", "1 × (O²⁻ added on the polarisation's positive face and O²⁻ taken off on its negative one)", "2 × (F⁻ added on the polarisation's positive face and O replaced by F on its negative one)"], "about": "Single points, in VASP unless another code is named, on r²SCAN+rVV10 structures that the learned potential PET-MAD searched, at 0 K with static nuclei. One-shot HSE06 is HSE06's energy and levels on r²SCAN+rVV10's orbitals, without self-consistency. It hasn't been checked against measurements. A search with twice the effort, from another seed, found a lower form, by over 0.02 J/m², in 3 of 34 films with an ending or moved ions that keep their phase. The largest gain was 0.09 J/m², or 8% of their mean surface energy. The records give the forms so found, but a film with no such start may have missed as much."}], "members": [{"member": "nothing", "note": "A film that we count as having left this phase is 0.21 J/m² lower in r²SCAN+rVV10. Its faces have over 11 μC/cm² of uncancelled charge. Any faces with which it leaves its phase are passed over, so its faces needn't be those that it has at other thicknesses.", "r²SCAN+rVV10": 52.0}, {"member": "1 × (Cl⁻ added on the polarisation's positive face and H⁺ added on its negative one)", "note": "The bare film that its change counts from is only metastable, 0.21 J/m² over one that has left the phase, in r²SCAN+rVV10.", "r²SCAN+rVV10": 109.0}, {"member": "1 × (F⁻ added on the polarisation's positive face and H⁺ added on its negative one)", "note": "The bare film that its change counts from is only metastable, 0.21 J/m² over one that has left the phase, in r²SCAN+rVV10.", "r²SCAN+rVV10": 115.0}, {"member": "1 × (F⁻ added on the polarisation's positive face and O replaced by F on its negative one)", "note": "The bare film that its change counts from is only metastable, 0.21 J/m² over one that has left the phase, in r²SCAN+rVV10.", "r²SCAN+rVV10": 112.0}, {"member": "1 × (NH2⁻ added on the polarisation's positive face and H⁺ added on its negative one)", "note": "The bare film that its change counts from is only metastable, 0.21 J/m² over one that has left the phase, in r²SCAN+rVV10.", "r²SCAN+rVV10": 111.0}, {"member": "1 × (O replaced by N on the polarisation's positive face and H⁺ added on its negative one)", "note": "The bare film that its change counts from is only metastable, 0.21 J/m² over one that has left the phase, in r²SCAN+rVV10.", "r²SCAN+rVV10": 106.0}, {"member": "1 × (O replaced by N on the polarisation's positive face and O replaced by F on its negative one)", "note": "The bare film that its change counts from is only metastable, 0.21 J/m² over one that has left the phase, in r²SCAN+rVV10.", "r²SCAN+rVV10": 103.0}, {"member": "1 × (OH⁻ added on the polarisation's positive face and H⁺ added on its negative one)", "note": "The bare film that its change counts from is only metastable, 0.21 J/m² over one that has left the phase, in r²SCAN+rVV10.", "r²SCAN+rVV10": 115.0}, {"member": "1 × (O²⁻ added on the polarisation's positive face and O²⁻ taken off on its negative one)", "note": "A film that we count as having left this phase is 0.22 J/m² lower in r²SCAN+rVV10. Its faces have over 11 μC/cm² of uncancelled charge. Any faces with which it leaves its phase are passed over, so its faces needn't be those that it has at other thicknesses. The like films of HfO2 and ZrO2 take a lower and more distorted form, with which this one fails our marks. The bare film that its change counts from is only metastable, 0.21 J/m² over one that has left the phase, in r²SCAN+rVV10. So large a shift in its middle needn't mean that it's more polar, since like films of ours become centrosymmetric at about twice the crystal's, as two opposed polar halves with a wall between.", "r²SCAN+rVV10": 158.0}, {"member": "2 × (F⁻ added on the polarisation's positive face and O replaced by F on its negative one)", "note": "A film that we count as having left this phase is 0.09 J/m² lower in r²SCAN+rVV10. Its faces have over 11 μC/cm² of uncancelled charge. The bare film that its change counts from is only metastable, 0.21 J/m² over one that has left the phase, in r²SCAN+rVV10. It seems to have split into two opposed polar domains, so no shift is given."}, {"member": "2 × (OH⁻ added on the polarisation's positive face and H⁺ added on its negative one)", "note": "A film that we count as having left this phase is 0.15 J/m² lower in r²SCAN+rVV10. Its faces have over 11 μC/cm² of uncancelled charge. Any faces with which it leaves its phase are passed over, so its faces needn't be those that it has at other thicknesses. The bare film that its change counts from is only metastable, 0.21 J/m² over one that has left the phase, in r²SCAN+rVV10. It seems to have split into two opposed polar domains, so no shift is given."}]}, {"quantity": "the film's energy over the compound's usual crystal, against free HF and H2O at 0 K, in meV per cation", "methods_and_checks": ["Single points, in VASP unless another code is named, on r²SCAN+rVV10 structures that the learned potential PET-MAD searched, at 0 K with static nuclei. One-shot HSE06 is HSE06's energy and levels on r²SCAN+rVV10's orbitals, without self-consistency. It hasn't been checked against measurements. A search with twice the effort, from another seed, found a lower form, by over 0.02 J/m², in 3 of 34 films with an ending or moved ions that keep their phase. The largest gain was 0.09 J/m², or 8% of their mean surface energy. The records give the forms so found, but a film with no such start may have missed as much."], "members": [{"member": "1 × (F⁻ added on the polarisation's positive face and O replaced by F on its negative one)", "note": "The bare film that its change counts from is only metastable, 0.21 J/m² over one that has left the phase, in r²SCAN+rVV10.", "r²SCAN+rVV10": 404.5, "r²SCAN": 353.5, "PBEsol": 341.8, "LDA": 388.8, "one-shot HSE06": 343.8, "HSE06": 343.2}, {"member": "2 × (F⁻ added on the polarisation's positive face and O replaced by F on its negative one)", "note": "A film that we count as having left this phase is 0.09 J/m² lower in r²SCAN+rVV10. Its faces have over 11 μC/cm² of uncancelled charge. The bare film that its change counts from is only metastable, 0.21 J/m² over one that has left the phase, in r²SCAN+rVV10. It seems to have split into two opposed polar domains, so no shift is given.", "r²SCAN+rVV10": 301.6, "r²SCAN": 260.6, "PBEsol": 260.8, "LDA": 282.9, "one-shot HSE06": 275.1, "HSE06": 274.7}], "agreement": {"margin": 3.0, "all methods": {"on_each_member's_sign": {"agree": 2, "disagree": 0}, "on_each_pair's_order": {"agree": 1, "disagree": 0}}, "r²SCAN against r²SCAN+rVV10": {"on_each_member's_sign": {"agree": 2, "disagree": 0}, "on_each_pair's_order": {"agree": 1, "disagree": 0}, "mean_difference": -46.0, "mean_absolute_difference_as_percent_of_the_mean_size": 13.0, "mean_absolute_difference_in_changes_between_members_as_percent_of_their_mean_size": 9.7}, "PBEsol against r²SCAN+rVV10": {"on_each_member's_sign": {"agree": 2, "disagree": 0}, "on_each_pair's_order": {"agree": 1, "disagree": 0}, "mean_difference": -51.8, "mean_absolute_difference_as_percent_of_the_mean_size": 14.7, "mean_absolute_difference_in_changes_between_members_as_percent_of_their_mean_size": 21.3}, "LDA against r²SCAN+rVV10": {"on_each_member's_sign": {"agree": 2, "disagree": 0}, "on_each_pair's_order": {"agree": 1, "disagree": 0}, "mean_difference": -17.2, "mean_absolute_difference_as_percent_of_the_mean_size": 4.9, "mean_absolute_difference_in_changes_between_members_as_percent_of_their_mean_size": 2.9}, "one-shot HSE06 against r²SCAN+rVV10": {"on_each_member's_sign": {"agree": 2, "disagree": 0}, "on_each_pair's_order": {"agree": 1, "disagree": 0}, "mean_difference": -43.6, "mean_absolute_difference_as_percent_of_the_mean_size": 12.3, "mean_absolute_difference_in_changes_between_members_as_percent_of_their_mean_size": 33.2}, "HSE06 against r²SCAN+rVV10": {"on_each_member's_sign": {"agree": 2, "disagree": 0}, "on_each_pair's_order": {"agree": 1, "disagree": 0}, "mean_difference": -44.1, "mean_absolute_difference_as_percent_of_the_mean_size": 12.5, "mean_absolute_difference_in_changes_between_members_as_percent_of_their_mean_size": 33.4}}}, {"quantity": "the energy of the change from the bare film, against free HF and H2O at 0 K, in eV for each pair of charges", "methods_and_checks": ["Single points, in VASP unless another code is named, on r²SCAN+rVV10 structures that the learned potential PET-MAD searched, at 0 K with static nuclei. One-shot HSE06 is HSE06's energy and levels on r²SCAN+rVV10's orbitals, without self-consistency. It hasn't been checked against measurements. A search with twice the effort, from another seed, found a lower form, by over 0.02 J/m², in 3 of 34 films with an ending or moved ions that keep their phase. The largest gain was 0.09 J/m², or 8% of their mean surface energy. The records give the forms so found, but a film with no such start may have missed as much."], "members": [{"member": "1 × (F⁻ added on the polarisation's positive face and O replaced by F on its negative one)", "note": "The bare film that its change counts from is only metastable, 0.21 J/m² over one that has left the phase, in r²SCAN+rVV10.", "r²SCAN+rVV10": -4.286, "r²SCAN": -4.182, "PBEsol": -3.831, "LDA": -3.916, "one-shot HSE06": -3.841, "HSE06": -3.822}, {"member": "2 × (F⁻ added on the polarisation's positive face and O replaced by F on its negative one)", "note": "A film that we count as having left this phase is 0.09 J/m² lower in r²SCAN+rVV10. Its faces have over 11 μC/cm² of uncancelled charge. The bare film that its change counts from is only metastable, 0.21 J/m² over one that has left the phase, in r²SCAN+rVV10. It seems to have split into two opposed polar domains, so no shift is given.", "r²SCAN+rVV10": -2.966, "r²SCAN": -2.834, "PBEsol": -2.563, "LDA": -2.806, "one-shot HSE06": -2.47, "HSE06": -2.459}], "agreement": {"margin": 0.03, "all methods": {"on_each_member's_sign": {"agree": 2, "disagree": 0}, "on_each_pair's_order": {"agree": 1, "disagree": 0}}, "r²SCAN against r²SCAN+rVV10": {"on_each_member's_sign": {"agree": 2, "disagree": 0}, "on_each_pair's_order": {"agree": 1, "disagree": 0}, "mean_difference": 0.118, "mean_absolute_difference_as_percent_of_the_mean_size": 3.3, "mean_absolute_difference_in_changes_between_members_as_percent_of_their_mean_size": 2.1}, "PBEsol against r²SCAN+rVV10": {"on_each_member's_sign": {"agree": 2, "disagree": 0}, "on_each_pair's_order": {"agree": 1, "disagree": 0}, "mean_difference": 0.429, "mean_absolute_difference_as_percent_of_the_mean_size": 11.8, "mean_absolute_difference_in_changes_between_members_as_percent_of_their_mean_size": 3.9}, "LDA against r²SCAN+rVV10": {"on_each_member's_sign": {"agree": 2, "disagree": 0}, "on_each_pair's_order": {"agree": 1, "disagree": 0}, "mean_difference": 0.265, "mean_absolute_difference_as_percent_of_the_mean_size": 7.3, "mean_absolute_difference_in_changes_between_members_as_percent_of_their_mean_size": 15.9}, "one-shot HSE06 against r²SCAN+rVV10": {"on_each_member's_sign": {"agree": 2, "disagree": 0}, "on_each_pair's_order": {"agree": 1, "disagree": 0}, "mean_difference": 0.47, "mean_absolute_difference_as_percent_of_the_mean_size": 13.0, "mean_absolute_difference_in_changes_between_members_as_percent_of_their_mean_size": 3.9}, "HSE06 against r²SCAN+rVV10": {"on_each_member's_sign": {"agree": 2, "disagree": 0}, "on_each_pair's_order": {"agree": 1, "disagree": 0}, "mean_difference": 0.485, "mean_absolute_difference_as_percent_of_the_mean_size": 13.4, "mean_absolute_difference_in_changes_between_members_as_percent_of_their_mean_size": 3.3}}}, {"quantity": "the film's energy over the compound's usual crystal, against free H2O at 0 K, in meV per cation", "methods_and_checks": ["Single points, in VASP unless another code is named, on r²SCAN+rVV10 structures that the learned potential PET-MAD searched, at 0 K with static nuclei. One-shot HSE06 is HSE06's energy and levels on r²SCAN+rVV10's orbitals, without self-consistency. It hasn't been checked against measurements. A search with twice the effort, from another seed, found a lower form, by over 0.02 J/m², in 3 of 34 films with an ending or moved ions that keep their phase. The largest gain was 0.09 J/m², or 8% of their mean surface energy. The records give the forms so found, but a film with no such start may have missed as much."], "members": [{"member": "1 × (OH⁻ added on the polarisation's positive face and H⁺ added on its negative one)", "note": "The bare film that its change counts from is only metastable, 0.21 J/m² over one that has left the phase, in r²SCAN+rVV10.", "r²SCAN+rVV10": 459.3, "r²SCAN": 416.0, "PBEsol": 397.4, "LDA": 432.5, "one-shot HSE06": 410.1, "HSE06": 409.3}, {"member": "2 × (OH⁻ added on the polarisation's positive face and H⁺ added on its negative one)", "note": "A film that we count as having left this phase is 0.15 J/m² lower in r²SCAN+rVV10. Its faces have over 11 μC/cm² of uncancelled charge. Any faces with which it leaves its phase are passed over, so its faces needn't be those that it has at other thicknesses. The bare film that its change counts from is only metastable, 0.21 J/m² over one that has left the phase, in r²SCAN+rVV10. It seems to have split into two opposed polar domains, so no shift is given.", "r²SCAN+rVV10": 417.9, "r²SCAN": 386.5, "PBEsol": 361.7, "LDA": 372.7, "one-shot HSE06": 394.1}], "agreement": {"margin": 3.0, "all methods": {"on_each_member's_sign": {"agree": 2, "disagree": 0}, "on_each_pair's_order": {"agree": 1, "disagree": 0}}, "r²SCAN against r²SCAN+rVV10": {"on_each_member's_sign": {"agree": 2, "disagree": 0}, "on_each_pair's_order": {"agree": 1, "disagree": 0}, "mean_difference": -37.3, "mean_absolute_difference_as_percent_of_the_mean_size": 8.5, "mean_absolute_difference_in_changes_between_members_as_percent_of_their_mean_size": 28.7}, "PBEsol against r²SCAN+rVV10": {"on_each_member's_sign": {"agree": 2, "disagree": 0}, "on_each_pair's_order": {"agree": 1, "disagree": 0}, "mean_difference": -59.1, "mean_absolute_difference_as_percent_of_the_mean_size": 13.5, "mean_absolute_difference_in_changes_between_members_as_percent_of_their_mean_size": 13.8}, "LDA against r²SCAN+rVV10": {"on_each_member's_sign": {"agree": 2, "disagree": 0}, "on_each_pair's_order": {"agree": 1, "disagree": 0}, "mean_difference": -36.0, "mean_absolute_difference_as_percent_of_the_mean_size": 8.2, "mean_absolute_difference_in_changes_between_members_as_percent_of_their_mean_size": 44.4}, "one-shot HSE06 against r²SCAN+rVV10": {"on_each_member's_sign": {"agree": 2, "disagree": 0}, "on_each_pair's_order": {"agree": 1, "disagree": 0}, "mean_difference": -36.5, "mean_absolute_difference_as_percent_of_the_mean_size": 8.3, "mean_absolute_difference_in_changes_between_members_as_percent_of_their_mean_size": 61.4}}}, {"quantity": "the energy of the change from the bare film, against free H2O at 0 K, in eV for each pair of charges", "methods_and_checks": ["Single points, in VASP unless another code is named, on r²SCAN+rVV10 structures that the learned potential PET-MAD searched, at 0 K with static nuclei. One-shot HSE06 is HSE06's energy and levels on r²SCAN+rVV10's orbitals, without self-consistency. It hasn't been checked against measurements. A search with twice the effort, from another seed, found a lower form, by over 0.02 J/m², in 3 of 34 films with an ending or moved ions that keep their phase. The largest gain was 0.09 J/m², or 8% of their mean surface energy. The records give the forms so found, but a film with no such start may have missed as much."], "members": [{"member": "1 × (OH⁻ added on the polarisation's positive face and H⁺ added on its negative one)", "note": "The bare film that its change counts from is only metastable, 0.21 J/m² over one that has left the phase, in r²SCAN+rVV10.", "r²SCAN+rVV10": -3.41, "r²SCAN": -3.181, "PBEsol": -2.941, "LDA": -3.217, "one-shot HSE06": -2.78, "HSE06": -2.764}, {"member": "2 × (OH⁻ added on the polarisation's positive face and H⁺ added on its negative one)", "note": "A film that we count as having left this phase is 0.15 J/m² lower in r²SCAN+rVV10. Its faces have over 11 μC/cm² of uncancelled charge. Any faces with which it leaves its phase are passed over, so its faces needn't be those that it has at other thicknesses. The bare film that its change counts from is only metastable, 0.21 J/m² over one that has left the phase, in r²SCAN+rVV10. It seems to have split into two opposed polar domains, so no shift is given.", "r²SCAN+rVV10": -2.036, "r²SCAN": -1.827, "PBEsol": -1.756, "LDA": -2.087, "one-shot HSE06": -1.518}], "agreement": {"margin": 0.03, "all methods": {"on_each_member's_sign": {"agree": 2, "disagree": 0}, "on_each_pair's_order": {"agree": 1, "disagree": 0}}, "r²SCAN against r²SCAN+rVV10": {"on_each_member's_sign": {"agree": 2, "disagree": 0}, "on_each_pair's_order": {"agree": 1, "disagree": 0}, "mean_difference": 0.219, "mean_absolute_difference_as_percent_of_the_mean_size": 8.0, "mean_absolute_difference_in_changes_between_members_as_percent_of_their_mean_size": 1.5}, "PBEsol against r²SCAN+rVV10": {"on_each_member's_sign": {"agree": 2, "disagree": 0}, "on_each_pair's_order": {"agree": 1, "disagree": 0}, "mean_difference": 0.375, "mean_absolute_difference_as_percent_of_the_mean_size": 13.8, "mean_absolute_difference_in_changes_between_members_as_percent_of_their_mean_size": 13.8}, "LDA against r²SCAN+rVV10": {"on_each_member's_sign": {"agree": 2, "disagree": 0}, "on_each_pair's_order": {"agree": 1, "disagree": 0}, "mean_difference": 0.071, "mean_absolute_difference_as_percent_of_the_mean_size": 4.5, "mean_absolute_difference_in_changes_between_members_as_percent_of_their_mean_size": 17.8}, "one-shot HSE06 against r²SCAN+rVV10": {"on_each_member's_sign": {"agree": 2, "disagree": 0}, "on_each_pair's_order": {"agree": 1, "disagree": 0}, "mean_difference": 0.574, "mean_absolute_difference_as_percent_of_the_mean_size": 21.1, "mean_absolute_difference_in_changes_between_members_as_percent_of_their_mean_size": 8.2}}}]}